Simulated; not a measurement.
{"material": "amorphous Si₆₄Mg₃₆ oxynitride with 63% N", "nominal_atomic_percent": {"Mg": 16.02, "N": 34.96, "O": 20.53, "Si": 28.48}, "how_its_cells_were_made": "The learned potential PET-MAD-S 1.6 cooled 6 melts of about 100 atoms (starting temperature 3700 to 4200 K) at 81 to 92 K/ps, with its pressure corrected to DFT's, to 45% of their starting temperature, and then to 300 K in a few ps. VASP, in r²SCAN+rVV10 without spin, then relaxed each glass's atoms and volume at 0 K. Springs kept the hot anions from pairing. So fast a quench leaves more disorder than a real glass has, and the composition may really crystallise or unmix.", "cell": "Number 3 of 6. One cell's values scatter about the glass's.", "atoms_in_the_cell": {"Mg": 17, "N": 36, "O": 21, "Si": 29}, "structure": {"method": "A learned potential's quench, last relaxed in r²SCAN+rVV10 by our DFT code.", "cubic_cell_side_angstrom": 10.554, "positions_angstrom": {"Mg": [[6.34, 0.14, 9.48], [9.8, 1.44, 5.34], [9.78, 3.93, 0.21], [6.88, 5.12, 9.55], [4.8, 5.56, 1.25], [7.69, 2.21, 3.23], [5.57, 0.36, 3.08], [0.83, 7.85, 8.14], [1.8, 4.27, 8.95], [1.55, 3.25, 5.63], [6.5, 5.77, 4.51], [8.91, 9.0, 7.46], [1.89, 7.49, 1.22], [7.18, 8.18, 2.05], [3.72, 2.7, 10.43], [4.54, 10.37, 7.39], [1.98, 9.63, 3.88]], "N": [[7.58, 7.72, 5.41], [2.94, 5.81, 2.31], [9.63, 8.06, 9.58], [1.07, 4.77, 7.12], [8.2, 4.99, 5.59], [9.71, 6.85, 7.13], [0.75, 3.67, 1.59], [6.13, 1.54, 4.73], [10.46, 3.54, 4.42], [8.27, 2.34, 6.28], [3.69, 5.31, 7.76], [8.24, 4.18, 2.88], [3.57, 0.4, 2.68], [2.56, 7.4, 9.51], [4.81, 9.29, 9.2], [2.31, 7.44, 6.67], [5.0, 8.8, 6.29], [9.28, 8.94, 3.28], [6.49, 4.03, 7.82], [5.54, 2.08, 9.79], [9.17, 10.38, 0.82], [4.5, 2.83, 6.94], [2.33, 10.3, 8.49], [7.04, 8.71, 0.11], [9.6, 1.37, 3.08], [8.33, 2.45, 10.45], [1.0, 10.08, 2.16], [10.47, 7.01, 1.48], [8.26, 10.32, 5.67], [0.11, 5.49, 9.57], [6.32, 4.19, 0.83], [9.61, 6.36, 4.14], [3.12, 4.76, 10.46], [5.28, 6.51, 9.87], [6.27, 0.88, 7.53], [1.41, 7.7, 3.6]], "O": [[0.11, 1.31, 9.52], [2.38, 2.48, 8.87], [3.37, 3.11, 1.91], [3.81, 7.53, 4.37], [1.55, 1.89, 3.47], [6.91, 7.99, 8.08], [3.59, 2.56, 4.5], [2.42, 1.09, 0.3], [8.38, 5.7, 0.4], [9.04, 4.28, 8.05], [1.07, 1.29, 6.31], [0.22, 9.45, 7.08], [2.66, 9.83, 5.75], [2.57, 5.31, 5.04], [6.56, 6.31, 2.44], [2.95, 9.2, 0.63], [6.47, 1.59, 1.77], [8.42, 10.44, 9.09], [6.7, 9.41, 3.45], [5.77, 6.2, 6.45], [5.36, 4.28, 5.18]], "Si": [[3.1, 1.98, 3.08], [2.43, 10.5, 1.48], [9.17, 1.04, 10.15], [9.92, 10.38, 2.36], [8.0, 3.84, 6.87], [3.67, 6.08, 9.36], [2.36, 5.78, 6.64], [5.08, 4.65, 6.9], [3.2, 8.98, 9.53], [10.35, 7.49, 3.09], [6.24, 7.75, 6.56], [9.25, 4.67, 4.17], [3.49, 8.26, 5.84], [7.2, 1.05, 6.08], [7.45, 5.07, 1.73], [1.72, 1.14, 9.37], [5.95, 8.05, 9.51], [8.63, 9.18, 10.28], [1.49, 10.38, 6.88], [9.86, 6.67, 10.53], [8.91, 6.59, 5.7], [4.99, 2.65, 5.31], [0.21, 2.7, 2.96], [5.72, 2.4, 8.09], [2.3, 4.44, 1.47], [6.69, 2.56, 0.47], [10.22, 5.4, 7.89], [7.97, 9.19, 4.47], [2.58, 6.52, 3.83]]}}, "density": {"method": "The volume that VASP's r²SCAN+rVV10 gave after the learned potential's quench.", "known_error": "It was 4% from the measured density (root mean square) in 45 oxide glasses and dense films.", "g_per_cm3": 2.92}, "thermal_conductivity": {"method": "Calculated by the harmonic theory of Allen and Feldman, in r²SCAN+rVV10 without spin, by our plane-wave PAW DFT code. That relaxed the cell's atoms again at its volume, to 0.003 eV/Å, and found its force constants by perturbation theory, at 500 eV and Γ. They were interpolated to 4×4×4 wavevectors, with the long-ranged forces of the Born charges. A mode's diffusivity sums its couplings to the others by the heat flux, and we gave that sum's delta function a Gaussian's standard deviation of 1.5 meV, which is four spacings of the lower half of the modes. The modes have Bose–Einstein statistics, and the structure is frozen at every temperature. Anharmonicity, the long free paths of sound waves, any electrons' heat and a film's interfaces are left out.", "known_error": "It usually reads low, and it failed its check on films. For about 55 bulk oxide glasses at room temperature, it gave a median 0.8 of the measured value, and 0.65 to 1.1 for eight in ten. About a quarter of those were measured as diffusivities, which we multiplied by our own heat capacities. For 19 oxide and nitride films the median was 0.8 too, but that range was 0.5 to 1.6, and it predicted the changes between one laboratory's films no better than assuming none. In–Zn and In–Ga–Zn oxides read 0.45 to 0.75, and no oxide of Hf or Zr could be checked. Other temperatures are nearly unchecked, and the cold values can be much lower still, as Si₃N₄'s was at 100 K.", "cautions": ["Some of these results are doubtful; see the notes after them."], "at_300_k_w_per_m_k": 1.22, "along_x_y_and_z_at_300_k_w_per_m_k": [1.13, 1.27, 1.26], "by_temperature_w_per_m_k": {"100 K": 0.506, "150 K": 0.776, "200 K": 0.973, "250 K": 1.12, "300 K": 1.22, "400 K": 1.36, "500 K": 1.44, "600 K": 1.49}, "notes_on_the_results": {"cautions": ["In this cell, halving or doubling the Gaussian changes the value at 100 K by 11%."]}}, "dielectric_response": {"method": "Perturbation theory in r²SCAN+rVV10 by our DFT code, on a shifted 2×2×2 mesh, with the ions' part from the harmonic modes at Γ. One soft mode can dominate that part in a cell.", "known_error": "These weren't themselves checked against measurements. In 356 oxide cells both constants were a median 2% above those of a method in VASP, whose static constant erred by about 25% against measured oxides. That one was 1.6 to 1.8 times too high for five of nine films with much La or Zr, and only 0.4 to 0.6 of the four highest measured constants, those of Nb₂O₅, SrTa₂O₆, LaLuO₃ and a bismuth borate.", "electronic_dielectric_constant": 3.49, "static_dielectric_constant": 9.67, "mean_born_charges_e": {"Mg": 2.09, "N": -2.32, "O": -1.97, "Si": 3.08}}, "run_times": ["r²SCAN+rVV10 relaxation, perturbation theory with a field and Allen–Feldman sums in our DFT code (103 atoms): 435 s on 16 vCPUs (AMD EPYC)."]}